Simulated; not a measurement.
{"material": "amorphous SiO₂/largely crystalline HfO₂ with an oxide layer of Po, at 10.9×10¹⁴ cations/cm²", "family": "thinner and thicker dipole layers between amorphous silica and largely crystalline hafnia", "design": {"dopant": "Po", "codopant": null, "share": 50, "cations": 12}, "added_cations_1e14_per_cm2": {"Po": 10.88}, "method": "Learned potentials made this structure. NEP89 quenched the two films, and PET-MAD relaxed them, and then, with every mass set to 25 u, melted the middle of the stack at 5000 K, held it at 3200 K for 4.5 ps, cooled it to 1400 K in 9 ps and then to 100 K, and relaxed it. r²SCAN at 500 eV (PAW, Γ point, dipole correction) then relaxed it for up to 12 steps, towards 0.12 eV/Å. Atoms tagged 0 stayed where the potentials put them, and those tagged 2 moved as one body. The undoped stacks' and crystalline oxides' values were calculated beforehand in the DFT code, with the same PAW files. A threshold shift is the vacuum step of a blank, which is the same stack with a layer of HfO₂, less this stack's. The blank's layer has as many cations as this one. What HSE06 adds to the blank is taken from a blank with eight. No cell was tested for whether bonds still join the silica to the hafnia.", "check_against_measurements": "At this dose the method failed its check. With La, Al and Y, mean shifts from the blank were 0.37 V off, where predicting no shift gives 0.29, though the three came out in the measured order. From the stack with no layer, which wasn't the check's zero, they were 0.20 V off. The measured values were interpolated or scaled from other doses, and the other elements and quantities are unchecked at this one. No measured shift was compared for Po.", "limits": "There is no silicon channel, gate metal or fixed charge, and the layer was put at the interface by hand. The potentials have no explicit long-range electrostatics. PET-MAD's energies favour large dipoles more than r²SCAN's do, so it probably exaggerates differences between layers. The slab's free faces can set its gap. The melt's height is fixed by an assumed volume for each oxide, which the added thickness mostly repeats.", "note": "This is one small glass. Its step scatters from glass to glass by 0.6 to 1.2 V, depending on the layer, so only the mean of many is a prediction. A state's shares are as the DFT code divides it among the atoms, and another division would give other shares.", "zero_of_the_shifts": "The blank only adds HfO₂ to HfO₂, which should shift nothing, yet its vacuum step lies 0.41 ± 0.05 V from that of the stack with no layer, for an unknown cause. So the zero of these shifts is unsure by about that much, and those from the blank were mostly more negative than the measured ones.", "threshold_shift_of_all_cells_V": {"mean": -0.994, "standard_error": 0.062, "cells": 125, "mean_from_the_stack_with_no_layer": -0.578}, "r2SCAN": {"vacuum_step_hafnia_less_silica_eV": -0.162, "slab_gap_eV": 2.402, "highest_filled_state_shares": {"O": 0.84, "Si": 0.0, "Hf": 0.05, "Po": 0.11}, "lowest_empty_state_shares": {"O": 0.45, "Si": 0.01, "Hf": 0.02, "Po": 0.53}, "threshold_shift_V": -1.09, "largest_force_left_eV_per_angstrom": 0.128, "dopants": {"Po": {"effective_coordination_number": 3.81, "oxygen_bond_angstrom": 2.09, "share_of_its_oxygens_on_Si": 0.31, "share_of_its_oxygens_on_Hf": 0.51}}, "Si_O_Si_bridges": 41, "oxygens_on_one_Si": 15, "O_O_bonds": 0}, "structure_from_the_learned_potentials": {"cell_angstrom": [10.5, 10.5, 31.0], "elements": "O O O O Si O O Si Si Si O O Si O O O O Si Si O O O O O Si Si O Si O O O O O Si Si Si O Si Si Si Si O O O O O O Si O O O O O O O O O O Si Si Si O O Si O O Si O O O Si O O O Hf O O Hf O O O Hf O O Hf O Hf Hf O O O O Hf Hf Hf O O O Hf Hf O O O O O O O Hf Hf Hf Hf O O Hf Hf O O O O Hf O O Hf Hf O Hf O Hf O O O Hf O O O O O O Hf O O O O O Po O Po Po O Po O O Po O O O O Po O O O O Po O O Po Po O Po O O O O Po O O O O O Po", "tags": "010010111110011101101110100110101000000001110010011010100001000001101110212112121222212221121112211222222211111112221111121121121212121222221211111111111111111111111111111111111111", "positions_angstrom": [[6.782, 2.084, 7.379], [7.037, 7.323, 10.311], [2.41, 1.189, 8.177], [6.141, 0.869, 5.14], [5.52, 10.414, 13.878], [6.708, 7.78, 6.408], [1.323, 8.735, 11.972], [0.048, 1.921, 10.846], [10.313, 4.888, 9.64], [5.151, 5.722, 13.541], [7.077, 5.058, 21.417], [4.824, 8.987, 5.26], [7.979, 6.825, 6.826], [6.484, 5.398, 14.389], [4.758, 6.225, 9.638], [8.988, 5.714, 10.096], [10.348, 5.186, 8.061], [2.482, 0.423, 9.614], [8.566, 7.253, 9.768], [9.706, 1.882, 7.782], [5.218, 2.224, 11.797], [10.055, 6.912, 12.812], [5.385, 6.738, 12.246], [5.014, 4.557, 7.576], [5.26, 0.78, 11.063], [10.426, 5.354, 6.446], [1.465, 5.712, 5.994], [10.226, 8.399, 12.116], [2.109, 9.397, 9.222], [2.702, 5.34, 8.272], [10.23, 3.336, 10.107], [10.083, 3.88, 5.889], [7.651, 5.897, 17.163], [9.359, 0.531, 8.616], [7.016, 2.098, 5.766], [4.957, 0.007, 5.868], [5.346, 5.989, 5.318], [6.513, 0.741, 8.236], [1.21, 9.049, 7.9], [5.143, 7.518, 5.928], [9.977, 2.309, 6.235], [9.497, 8.285, 10.624], [1.518, 1.321, 10.542], [9.462, 0.887, 10.192], [9.336, 6.486, 5.95], [7.905, 10.429, 8.255], [3.841, 0.306, 10.477], [2.366, 6.455, 7.145], [0.948, 1.643, 5.9], [9.32, 1.537, 17.946], [6.193, 1.012, 9.778], [7.331, 5.355, 7.015], [7.295, 3.016, 16.358], [8.602, 1.874, 5.426], [4.056, 3.765, 10.062], [1.222, 7.476, 7.69], [6.362, 3.542, 5.366], [3.753, 7.246, 6.791], [2.174, 0.802, 6.58], [5.921, 6.28, 10.774], [5.979, 4.816, 6.296], [10.334, 9.829, 8.175], [5.356, 10.391, 7.465], [4.13, 4.898, 8.893], [1.809, 9.721, 6.552], [6.65, 0.81, 14.616], [5.039, 3.76, 11.393], [3.577, 0.885, 5.76], [1.037, 5.466, 10.538], [4.494, 4.382, 12.803], [8.569, 5.759, 21.045], [8.545, 7.534, 8.146], [7.569, 5.66, 24.034], [9.335, 4.339, 21.852], [2.317, 6.779, 24.331], [2.184, 6.901, 22.166], [0.377, 1.866, 20.26], [9.319, 1.528, 24.332], [9.396, 6.82, 22.102], [7.566, 8.186, 23.842], [5.823, 7.267, 22.2], [4.067, 4.195, 25.431], [4.059, 2.939, 23.848], [5.817, 8.152, 25.794], [2.316, 1.53, 24.332], [3.994, 6.984, 19.84], [5.819, 6.778, 24.326], [4.066, 9.444, 25.428], [2.32, 5.345, 25.86], [8.918, 5.015, 19.579], [1.188, 7.349, 19.887], [0.564, 8.185, 23.844], [7.45, 8.539, 21.573], [2.108, 0.466, 20.407], [3.996, 2.934, 21.645], [5.82, 5.344, 25.854], [0.565, 2.936, 23.849], [2.419, 6.192, 12.621], [7.582, 3.113, 21.746], [5.818, 1.528, 24.33], [9.318, 2.9, 25.802], [2.315, 8.152, 25.8], [5.817, 0.092, 25.857], [2.318, 0.094, 25.858], [4.067, 0.413, 24.038], [7.567, 2.936, 23.846], [5.831, 1.964, 22.229], [7.73, 1.086, 16.777], [2.26, 5.678, 20.436], [0.556, 3.257, 21.751], [6.074, 0.955, 19.96], [5.682, 9.759, 21.334], [7.64, 9.95, 20.023], [0.567, 9.441, 25.429], [7.568, 9.44, 25.427], [9.318, 0.091, 25.859], [0.941, 4.225, 19.838], [3.975, 1.479, 20.23], [3.988, 4.565, 20.357], [9.302, 0.441, 20.605], [1.719, 1.142, 18.351], [7.568, 0.411, 24.04], [0.354, 2.807, 18.372], [2.709, 8.051, 18.335], [9.316, 8.149, 25.797], [0.567, 8.348, 21.614], [4.858, 4.612, 17.508], [7.569, 4.194, 25.427], [7.891, 7.148, 20.234], [9.316, 5.343, 25.856], [5.611, 8.864, 14.387], [0.568, 4.192, 25.433], [0.4, 9.809, 20.108], [5.816, 2.903, 25.798], [2.388, 6.0, 18.054], [0.568, 0.409, 24.039], [0.569, 5.658, 24.04], [2.316, 2.903, 25.804], [9.319, 6.777, 24.327], [4.059, 8.188, 23.844], [1.849, 1.168, 15.542], [4.066, 5.662, 24.039], [2.284, 3.274, 17.418], [9.255, 9.454, 22.003], [5.714, 5.119, 19.387], [9.59, 9.444, 13.169], [8.129, 4.453, 15.309], [4.112, 8.379, 21.559], [7.42, 9.47, 16.694], [2.937, 8.085, 13.161], [1.205, 8.773, 17.286], [2.284, 4.274, 22.003], [0.683, 5.208, 12.616], [5.918, 3.196, 20.168], [4.165, 6.516, 14.538], [1.795, 8.052, 14.794], [4.358, 8.368, 17.144], [2.63, 2.216, 13.925], [8.269, 3.216, 13.636], [6.1, 1.018, 18.023], [3.271, 9.536, 19.545], [2.272, 1.774, 22.117], [6.137, 8.008, 16.2], [3.928, 2.867, 15.395], [7.893, 1.898, 20.21], [8.565, 1.184, 13.382], [3.272, 1.44, 17.027], [1.698, 4.034, 14.33], [9.486, 6.213, 17.978], [10.448, 2.002, 12.453], [9.231, 0.964, 15.23], [9.683, 7.214, 15.848], [9.32, 1.764, 22.257], [0.088, 8.953, 15.579], [2.118, 9.617, 21.968], [3.985, 0.364, 14.054], [5.829, 10.313, 12.228], [6.322, 4.685, 10.978], [10.103, 4.4, 17.206], [3.144, 4.929, 16.444]]}, "structure_after_r2SCAN": {"cell_angstrom": [10.5, 10.5, 31.0], "elements": "O O O O Si O O Si Si Si O O Si O O O O Si Si O O O O O Si Si O Si O O O O O Si Si Si O Si Si Si Si O O O O O O Si O O O O O O O O O O Si Si Si O O Si O O Si O O O Si O O O Hf O O Hf O O O Hf O O Hf O Hf Hf O O O O Hf Hf Hf O O O Hf Hf O O O O O O O Hf Hf Hf Hf O O Hf Hf O O O O Hf O O Hf Hf O Hf O Hf O O O Hf O O O O O O Hf O O O O O Po O Po Po O Po O O Po O O O O Po O O O O Po O O Po Po O Po O O O O Po O O O O O Po", "tags": "010010111110011101101110100110101000000001110010011010100001000001101110212112121222212221121112211222222211111112221111121121121212121222221211111111111111111111111111111111111111", "positions_angstrom": [[6.782, 2.084, 7.379], [6.982, 7.394, 10.327], [2.41, 1.189, 8.177], [6.141, 0.869, 5.14], [5.168, 10.694, 13.798], [6.708, 7.78, 6.408], [0.994, 9.136, 12.1], [-0.082, 1.955, 10.85], [10.245, 4.884, 9.629], [4.811, 5.921, 13.43], [6.274, 5.568, 21.216], [4.824, 8.987, 5.26], [7.979, 6.825, 6.826], [6.177, 5.627, 14.19], [4.744, 6.265, 9.554], [8.969, 5.788, 10.117], [10.348, 5.186, 8.061], [2.401, 0.484, 9.634], [8.505, 7.314, 9.767], [9.706, 1.882, 7.782], [5.295, 2.366, 11.781], [9.777, 7.242, 12.874], [5.075, 6.928, 12.133], [5.014, 4.557, 7.576], [5.201, 0.918, 11.041], [10.426, 5.354, 6.446], [1.465, 5.712, 5.994], [9.908, 8.694, 12.105], [2.08, 9.433, 9.252], [2.702, 5.34, 8.272], [10.022, 3.347, 10.1], [10.083, 3.88, 5.889], [7.19, 6.4, 16.904], [9.359, 0.531, 8.616], [7.016, 2.098, 5.766], [4.957, 0.007, 5.868], [5.346, 5.989, 5.318], [6.513, 0.741, 8.236], [1.21, 9.049, 7.9], [5.143, 7.518, 5.928], [9.977, 2.309, 6.235], [9.396, 8.409, 10.55], [1.408, 1.414, 10.51], [9.394, 0.874, 10.19], [9.336, 6.486, 5.95], [7.905, 10.429, 8.255], [3.758, 0.491, 10.492], [2.366, 6.455, 7.145], [0.948, 1.643, 5.9], [8.636, 1.915, 17.903], [6.161, 1.046, 9.764], [7.331, 5.355, 7.015], [6.837, 3.365, 16.149], [8.602, 1.874, 5.426], [4.045, 3.783, 10.055], [1.222, 7.476, 7.69], [6.362, 3.542, 5.366], [3.753, 7.246, 6.791], [2.174, 0.802, 6.58], [5.802, 6.415, 10.769], [5.979, 4.816, 6.296], [10.334, 9.829, 8.175], [5.356, 10.391, 7.465], [4.13, 4.898, 8.893], [1.809, 9.721, 6.552], [6.269, 1.106, 14.547], [4.964, 3.879, 11.418], [3.577, 0.885, 5.76], [0.991, 5.37, 10.529], [4.212, 4.526, 12.715], [7.757, 6.284, 20.829], [8.545, 7.534, 8.146], [6.761, 6.181, 23.81], [8.538, 4.872, 21.629], [1.509, 7.3, 24.107], [1.404, 7.434, 21.95], [-0.355, 2.361, 20.078], [8.511, 2.049, 24.108], [8.572, 7.358, 21.863], [6.759, 8.707, 23.618], [5.027, 7.772, 21.979], [3.259, 4.716, 25.207], [3.251, 3.46, 23.624], [5.009, 8.673, 25.57], [1.509, 2.051, 24.108], [3.191, 7.447, 19.711], [5.011, 7.299, 24.102], [3.258, 9.966, 25.205], [1.512, 5.866, 25.637], [8.097, 5.551, 19.355], [0.379, 7.81, 19.672], [-0.244, 8.707, 23.621], [6.657, 9.056, 21.371], [1.344, 0.937, 20.21], [3.185, 3.429, 21.429], [5.012, 5.865, 25.631], [-0.243, 3.457, 23.626], [2.035, 6.49, 12.522], [6.796, 3.615, 21.536], [5.01, 2.049, 24.107], [8.51, 3.422, 25.579], [1.507, 8.673, 25.576], [5.009, 0.613, 25.634], [1.51, 0.615, 25.635], [3.259, 0.934, 23.815], [6.759, 3.457, 23.623], [5.017, 2.482, 21.979], [7.094, 1.412, 16.674], [1.489, 6.185, 20.273], [-0.263, 3.774, 21.557], [5.302, 1.437, 19.782], [4.911, 10.301, 21.174], [6.859, 10.434, 19.771], [-0.241, 9.962, 25.206], [6.76, 9.961, 25.204], [8.51, 0.612, 25.635], [0.148, 4.743, 19.607], [3.188, 2.031, 19.928], [3.186, 5.022, 20.096], [8.524, 0.94, 20.331], [0.996, 1.604, 18.137], [6.76, 0.932, 23.817], [-0.311, 3.225, 18.208], [2.179, 8.518, 18.152], [8.509, 8.67, 25.573], [-0.224, 8.857, 21.393], [4.24, 5.312, 17.292], [6.761, 4.715, 25.204], [7.032, 7.653, 20.02], [8.509, 5.864, 25.633], [5.042, 9.187, 14.4], [-0.24, 4.714, 25.21], [-0.359, 10.305, 19.872], [5.008, 3.424, 25.575], [1.618, 6.526, 17.75], [-0.24, 0.93, 23.816], [-0.238, 6.179, 23.817], [1.508, 3.424, 25.58], [8.512, 7.298, 24.104], [3.251, 8.709, 23.621], [1.462, 1.502, 15.372], [3.259, 6.183, 23.816], [1.707, 3.757, 17.292], [8.472, 9.978, 21.751], [4.955, 5.658, 19.29], [9.09, 9.767, 12.971], [7.775, 4.796, 15.213], [3.326, 8.908, 21.408], [6.813, 9.815, 16.685], [2.602, 8.303, 13.16], [0.792, 9.498, 17.126], [1.478, 4.78, 21.81], [0.311, 5.467, 12.541], [5.185, 3.724, 19.913], [3.812, 6.696, 14.422], [1.538, 8.247, 14.834], [3.887, 8.652, 17.088], [2.335, 2.532, 13.837], [8.249, 3.516, 13.62], [5.384, 1.479, 17.805], [2.581, 10.056, 19.346], [1.513, 2.274, 21.888], [5.662, 8.29, 16.164], [3.459, 3.259, 15.35], [7.093, 2.379, 20.01], [8.287, 1.468, 13.353], [2.685, 1.938, 17.037], [1.241, 4.352, 14.123], [8.971, 6.632, 17.84], [10.27, 2.038, 12.45], [8.821, 1.144, 15.233], [9.295, 7.801, 15.849], [8.532, 2.296, 22.014], [-0.174, 9.402, 15.39], [1.336, 10.113, 21.745], [3.657, 0.756, 13.748], [5.683, 10.44, 12.224], [6.229, 4.848, 11.087], [9.501, 4.805, 17.01], [2.517, 5.424, 16.272]]}, "run_times": ["melt and quench of 2 cells with the learned potential PET-MAD, 64 runs (180 atoms): 2,282 to 5,614 s each on 4 vCPUs (AMD EPYC, Intel Xeon).", "r²SCAN relaxation, 125 runs (180 atoms): 620 to 2,383 s each on 16 vCPUs (AMD EPYC, Intel Xeon).", "HSE06 single point, 4 runs (180 atoms): 995 to 1,113 s each on 16 vCPUs (AMD EPYC)."]}